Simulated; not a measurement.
{"formula": "Hf2Ni2Zn3", "space_group": "C2/m", "property": "relaxed structure and formation energy", "method": {"name": "r²SCAN", "program": "dft", "known_error": "On alloys and other crystals with few anions or none in our tests, it missed measured formation enthalpies by 0.05 eV per atom and volumes by 1.5% on average. Its competing phases and elements may have used any of our builds. Put on one zero, their energies agreed within 0.13 meV per atom in nine of ten, but about one magnetic run in fifty ended in another state."}, "notes": ["A learned potential took the relaxation's first steps, and DFT finished it. No distortion of lower symmetry was looked for, except any that an order of spins or orbitals brings, so the crystal may be unstable against one.", "The values with spin–orbit coupling rest on a further run, with no atom moved. All the others leave it out.", "The hull is built from a list of measured and predicted phases of these elements, in the same method. Most of those were relaxed by a learned potential and then loosely by DFT, which in a few left the potential's cell as it was.", "In our tests the cohesive energies of 22 transition metals missed by 0.4 eV per atom on average, and a compound carries its elements' errors in proportion.", "The states at the Fermi level are averaged over about 0.1 eV.", "A label such as Zn1 counts that element's sites, in the structure's order.", "The formation energy is relative to hcp Hf, ferromagnetic fcc Ni and hcp Zn.", "Our list of phases has no other structure of this formula, so none was compared."], "values": {"formation_energy_eV_per_atom": -0.396, "energy_above_hull_meV_per_atom": 0, "cohesive_energy_eV_per_atom": 4.17, "band_gap_eV": 0.0, "states_at_fermi_level_per_eV_per_atom": 0.52, "unenhanced_sommerfeld_coefficient_mJ_per_K2_per_mol_of_atoms": 1.22, "density_g_per_cm3": 10.69, "volume_Å3_per_atom": 14.88, "magnetic_order": "none", "formation_energy_with_spin_orbit_eV_per_atom": -0.397, "band_gap_with_spin_orbit_eV": 0.0, "states_at_fermi_level_with_spin_orbit_per_eV_per_atom": 0.52, "dimensions_of_bonding": 3, "is_polar": false, "nearest_neighbours_Å": {"Ni–Zn": 2.45, "Hf–Ni": 2.6}, "neighbours": {"Hf": "4 Ni (1 at 2.60, 1 at 2.64 and 2 at 2.71 Å), 8 Zn at 2.86 to 3.04 Å and 3 Hf (2 at 3.38 and 1 at 3.50 Å)", "Ni": "5 Zn (1 at 2.45, 2 at 2.47 and 2 at 2.58 Å), 4 Hf (1 at 2.60, 1 at 2.64 and 2 at 2.71 Å) and 1 Ni at 2.85 Å", "Zn1": "4 Ni at 2.47 Å, 2 Zn at 2.55 Å and 6 Hf (2 at 2.94 and 4 at 2.99 Å)", "Zn2": "3 Ni (1 at 2.45 and 2 at 2.58 Å), 4 Zn (2 at 2.55 and 2 at 2.92 Å) and 5 Hf (1 at 2.86, 2 at 2.88 and 2 at 3.04 Å) [distorted cuboctahedron]"}, "lowest_mixture_of_other_formulas": [{"formula": "HfNiZn", "space_group": "P-62m", "share_of_atoms": 0.806, "formation_energy_eV_per_atom": -0.44, "structure_is_from": "Alexandria"}, {"formula": "Ni2Zn11", "space_group": "I-43m", "share_of_atoms": 0.111, "formation_energy_eV_per_atom": -0.168, "structure_is_from": "the Materials Project"}, {"formula": "Hf6Zn23", "space_group": "Fm-3m", "share_of_atoms": 0.083, "formation_energy_eV_per_atom": -0.219, "structure_is_from": "Alexandria"}], "energy_above_that_mixture_meV_per_atom": -4}, "structure": {"cell": {"a": 8.878, "b": 4.041, "c": 6.23, "beta": 111.28}, "sites": [["Hf", "4i", 0.3548, 0, 0.2208], ["Ni", "4i", 0.3542, 0, 0.8034], ["Zn", "2a", 0, 0, 0], ["Zn", "4i", 0.1224, 0, 0.4395]], "relaxed_in": "r²SCAN", "before_relaxation": {"source": "a guess, made by putting other elements into another crystal's structure, and relaxing or resizing it with learned potentials", "space_group": "C2/m", "cell": {"a": 8.806, "b": 4.003, "c": 6.349, "beta": 111.73}, "sites": [["Hf", "4i", 0.3552, 0, 0.2187], ["Ni", "4i", 0.3516, 0, 0.8093], ["Zn", "2a", 0, 0, 0], ["Zn", "4i", 0.1251, 0, 0.4403]]}}, "notes_on_the_results": {"notes": ["The relaxed crystal is itself among the listed phases, one built by analogy with a form of Y₂Ni₂Zn₃.", "No lower state came from starting with parallel or opposed spins."]}, "run_times": {"relaxation_and_ground_state": ["The learned potential PET-OMat, first guess at the structure, which DFT may not use (7 atoms): 15 s on 4 vCPUs (AMD EPYC).", "r²SCAN single point, 8 runs (7 atoms): from 11 s (324 k-points, light settings) to 42 s (324 k-points, spin-polarised, light settings) on 4 vCPUs (Intel Xeon), summing to 3.0 min.", "r²SCAN single point, 5 runs: from 14 s (7 atoms, 864 k-points) to 37 s (14 atoms, 192 k-points, spin-polarised, light settings) on 16 vCPUs (Intel Xeon), summing to 2.0 min.", "r²SCAN relaxation (7 atoms, 400 k-points, 6 steps): 15 s on 16 vCPUs (Intel Xeon).", "r²SCAN single point with band energies (7 atoms, 480 k-points, bands at 539 k-points): 14 s on 16 vCPUs (Intel Xeon).", "r²SCAN single point with density of states (7 atoms, 240 k-points, 1,920-point k-mesh for the density of states): 7 s on 16 vCPUs (Intel Xeon).", "r²SCAN+SOC single point with density of states (7 atoms, 240 k-points, 1,920-point k-mesh for the density of states): 54 s on 16 vCPUs (Intel Xeon).", "Together these used 70 vCPU-minutes."]}}